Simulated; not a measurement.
{"formula": "K2TcCl6", "space_group": "Fm-3m", "property": "lattice thermal conductivity", "of": {"temperature_K": 300}, "method": {"name": "harmonic phonons by finite displacements in r²SCAN+rVV10", "program": "Our DFT code for the forces and phonopy 4.13 for the interpolation, with our own scripts for the force constants and sums", "known_error": "In our tests of r²SCAN, 11 of 136 crystals with a measured structure had an imaginary mode, and in 7 crystals whose lowest mode was at 20i to 73i cm⁻¹, VASP's lay within 9 cm⁻¹ of it."}, "notes": ["Its magnetic state has less symmetry than its space group, as has any distortion that comes with it, which can split modes, and where it makes two kinds of one named point, the softer is listed.", "The remaining notes are on the crystal's structure and ground state.", "Without a U, the gap in r²SCAN+rVV10 of a compound with moments on an open d shell can be several times too narrow.", "r²SCAN+rVV10 can choose the wrong magnetic order, or give one to a crystal that really has none."], "caution": "Some of these results are doubtful; see the notes after them.", "values": {"conductivity_W_per_m_K": null}, "structure": {"cell": {"a": 9.712}, "sites": [["K", "8c", 0.25, 0.25, 0.25], ["Tc", "4a", 0, 0, 0], ["Cl", "24e", 0.2426, 0, 0]], "relaxed_in": "r²SCAN+rVV10", "starting_structure": "a calculated one from the Materials Project"}, "ground_state": {"method": "r²SCAN+rVV10", "program": "our DFT code", "energy_above_hull_meV_per_atom": 0, "magnetic_order": "antiferromagnetic"}, "notes_on_the_results": {"notes": ["No conductivity was calculated, since the Boltzmann equation needs every phonon to be real.", "There are imaginary modes at 3 of the 4 wavevectors that were calculated. The lowest calculated mode is 24i cm⁻¹ at Γ. It has 100% of its kinetic energy on Cl. Cl moves furthest. So the crystal would probably distort at 0 K, unless zero-point motion prevents it. Heat can make such a structure stable, which harmonic phonons can't show."]}, "run_times": {"this_property": ["Our DFT code, r²SCAN+rVV10 single point, 26 runs (spin-polarised): from 12 s (18 atoms, 64 k-points) to 34 s (36 atoms, 32 k-points) on 16 vCPUs (AMD EPYC), summing to 10 min.", "Our DFT code, PBEsol+U single point, 2 runs (18 atoms, spin-polarised): 12 s (36 k-points) and 19 s (96 k-points) on 4 vCPUs (AMD EPYC).", "Our DFT code, PBEsol+U relaxation (18 atoms, 36 k-points, spin-polarised, 5 steps): 10 s on 16 vCPUs (AMD EPYC).", "Our DFT code, PBEsol+U single point with band energies, 2 runs (18 atoms, 96 k-points, spin-polarised): 14 s (bands at 16 k-points) and 16 s (bands at 34 k-points) on 16 vCPUs (AMD EPYC).", "Our DFT code, PBEsol+U DFPT permittivity and Born charges with their ground state (18 atoms, 36 k-points, further k-points of its own for the field's response, spin-polarised): 34 s on 16 vCPUs (AMD EPYC).", "phonopy, phonon spectrum and thermal properties from given force constants (9 atoms): 3 s on 4 vCPUs (AMD EPYC).", "phonopy, phonon density of states from given force constants (9 atoms): 3 s on 4 vCPUs (AMD EPYC).", "Together these used 3.1 vCPU-hours."]}}